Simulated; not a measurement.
{"formula": "Co2PtTe4", "space_group": "Fd-3m", "property": "Bader charges", "method": {"name": "r²SCAN, with Bader's analysis of the density", "program": "our DFT code", "known_error": "In our tests on over 100 crystals, our DFT code's and VASP's mean charges of an element differed by 0.01 e in the median, and by about 0.3 e at most, in perchlorates, where our DFT code's match a calculation with all the electrons."}, "notes": ["A Bader charge is not an oxidation state: in a salt it's usually smaller, and in an alloy it also counts how the atoms share the space.", "Our own script averages the atoms' charges, and gives any maximum of the density on a bond between two like atoms of a non-metal or metalloid to those atoms.", "Electrons between the atoms, as in an electride, count as an atom's unless the density has a maximum there.", "The values leave out spin–orbit coupling.", "The remaining notes are on the crystal's structure and ground state.", "r²SCAN puts the magnetic metals Cr, Fe and Co too low in energy beside many of their compounds, so this crystal's energy above the hull may be too high."], "values": {"mean_charges_e": {"Co": 0.11, "Pt": -0.53, "Te": 0.08}, "mean_basin_volumes_Å3": {"Co": 12.3, "Pt": 26.5, "Te": 26.0}}, "structure": {"origin_choice": 2, "cell": {"a": 10.746}, "sites": [["Co", "16c", 0, 0, 0], ["Pt", "8b", 0.375, 0.375, 0.375], ["Te", "32e", 0.2367, 0.2367, 0.2367]], "relaxed_in": "r²SCAN", "starting_structure": "a guess, made by putting other elements into a known structure and scaling its cell"}, "ground_state": {"method": "r²SCAN", "program": "our DFT code", "energy_above_hull_meV_per_atom": 62, "magnetic_order": "none"}, "run_times": {"this_property": ["Our DFT code, r²SCAN single point with Bader charges (14 atoms, 7×7×7 k-mesh): 50 s on 4 vCPUs (Intel Xeon)."]}}